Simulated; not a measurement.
{"formula": "NaCuO2", "space_group": "C2/m", "property": "electric field gradients and quadrupole couplings", "method": {"name": "r²SCAN", "program": "dft", "known_error": "In our tests on 74 crystals, 83 quadrupole couplings of various elements lay typically 10% from the measured ones, and within 25% four times in five, though small ones can be far off."}, "notes": ["The gradients are for atoms at rest. Vzz is the tensor's principal value of largest size. A coupling is the size of eQVzz/h, for the isotope's tabulated quadrupole moment Q (Stone, IAEA, INDC(NDS)-0833, 2021).", "The remaining notes are on the crystal's structure and ground state.", "In our tests on oxides and fluorides of Cu or Ag that is beyond divalent, the gap in r²SCAN was typically 45 to 65% narrower than HSE06's, which may itself be too wide."], "structure": {"cell": {"a": 6.387, "b": 2.729, "c": 6.167, "beta": 122.13}, "sites": [["Na", "2a", 0, 0, 0], ["Cu", "2d", 0, 0.5, 0.5], ["O", "4i", 0.1589, 0, 0.727]], "relaxed_in": "r²SCAN", "starting_structure": "a measured one from the Crystallography Open Database"}, "values": {"sites": {"Na": {"Vzz_1e21_V_per_m2": 1.58, "asymmetry": 0.17, "isotope": "23Na", "quadrupole_coupling_size_MHz": 3.96, "highest_NQR_line_MHz": 1.99}, "Cu": {"Vzz_1e21_V_per_m2": -13.8, "asymmetry": 0.21, "Vzz_axis": "at 90° to its shortest bond (to O)", "isotope": "63Cu", "quadrupole_coupling_size_MHz": 73.6, "highest_NQR_line_MHz": 37.1}, "O": {"Vzz_1e21_V_per_m2": -11.5, "asymmetry": 0.14, "isotope": "17O", "quadrupole_coupling_size_MHz": 7.14, "highest_NQR_line_MHz": 2.13}}}, "ground_state": {"method": "r²SCAN", "program": "dft", "energy_above_hull_meV_per_atom": 0, "magnetic_order": "none"}, "notes_on_the_results": {"notes": ["By Löwdin's projections, Cu's d orbitals hold 9.13 electrons, and dxy + dx²−y² − (dxz + dyz)/2 − dz² is −0.73, with z along the axis of Vzz. These counts move charge from anions to cations, so they compare only between sites with like neighbours, and to about 0.03 electron. A positive imbalance makes Vzz more positive, but uneven p orbitals, which aren't counted, often outweigh it."]}, "run_times": {"this_property": ["r²SCAN single point with electric field gradients (4 atoms, 882 k-points): 5 s on 4 vCPUs (AMD EPYC).", "r²SCAN single point (4 atoms, 882 k-points): 5 s on 4 vCPUs (AMD EPYC).", "Together these used 40 vCPU-seconds."]}}